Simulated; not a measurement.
{"formula": "CrWN2", "space_group": "Amm2", "property": "Bader charges", "method": {"name": "r²SCAN, with Bader's analysis of the density", "program": "our DFT code", "known_error": "In our tests on over 100 crystals, our DFT code's and VASP's mean charges of an element differed by 0.01 e in the median, and by about 0.3 e at most, in perchlorates, where our DFT code's match a calculation with all the electrons."}, "notes": ["A Bader charge is not an oxidation state: in a salt it's usually smaller, and in an alloy it also counts how the atoms share the space.", "Our own script averages the atoms' charges, and gives any maximum of the density on a bond between two like atoms of a non-metal or metalloid to those atoms.", "Electrons between the atoms, as in an electride, count as an atom's unless the density has a maximum there.", "The values leave out spin–orbit coupling.", "The remaining notes are on the crystal's structure and ground state.", "r²SCAN can give a metal moments that are too large, or that the real one lacks, and can choose the wrong order."], "caution": "The crystal's structure or ground state is in some doubt; see the notes after the results.", "values": {"mean_charges_e": {"Cr": 1.22, "W": 1.87, "N": -1.54}, "mean_basin_volumes_Å3": {"Cr": 10.0, "W": 10.7, "N": 10.0}}, "structure": {"cell": {"a": 5.594, "b": 2.855, "c": 5.096}, "sites": [["Cr", "2a", 0, 0, 0], ["W", "2b", 0.5, 0, 0.1444], ["N", "4c", 0.2707, 0, 0.4738]], "relaxed_in": "r²SCAN", "starting_structure": "a calculated one from the Materials Project"}, "ground_state": {"method": "r²SCAN", "program": "our DFT code", "energy_above_hull_meV_per_atom": 46, "magnetic_order": "antiferromagnetic"}, "notes_on_the_results": {"notes": ["The remaining notes are on the crystal's structure and ground state.", "The crystal's relaxation began in space group R3m with 4 atoms in the primitive cell, and didn't keep that symmetry.", "The ground state's bands, in r²SCAN, touch or overlap only slightly, and that functional can close a real gap."]}, "run_times": {"this_property": ["Our DFT code, r²SCAN single point with Bader charges (8 atoms, 1,092 k-points, spin-polarised): 13 s on 16 vCPUs (AMD EPYC)."]}}